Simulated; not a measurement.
{"formula": "CrFe2Zn", "space_group": "Cmm2", "property": "electric field gradients and quadrupole couplings", "method": {"name": "r²SCAN", "program": "dft", "known_error": "In our tests on 74 crystals, none a known magnet or with a U, 83 quadrupole couplings lay typically 10% from the measured ones, but small ones can be far off, and in four salts with nearly degenerate d orbitals Fe's Mössbauer splittings were mostly 1.6 to 3 times too large."}, "notes": ["The gradients are for atoms at rest. Vzz is the tensor's principal value of largest size. A coupling is the size of eQVzz/h, for the isotope's tabulated quadrupole moment Q (Stone, IAEA, INDC(NDS)-0833, 2021). A site's number counts its element's sites in the structure's order.", "The gradients are those of the magnetic state, whose order, uneven filling of the orbitals or slight distortion can give a site a gradient or an asymmetry that the structure's symmetry forbids. Where it makes a site's atoms differ, the largest is given. An NQR line leaves out the hyperfine field of that order, which would split it.", "The remaining notes are on the crystal's structure and ground state.", "r²SCAN puts the magnetic metals Cr, Fe and Co too low in energy beside many of their compounds, so one that has been made can seem unstable, most of all where that element is among its competing phases.", "r²SCAN can give a metal moments that are too large, or that the real one lacks, and can choose the wrong order."], "caution": "Some of these results are doubtful; see the notes after them.", "structure": {"cell": {"a": 2.956, "b": 3.962, "c": 8.192}, "sites": [["Cr", "2a", 0, 0, 0], ["Fe", "2a", 0, 0, 0.4838], ["Fe", "2b", 0, 0.5, 0.2412], ["Zn", "2b", 0, 0.5, 0.7403]], "relaxed_in": "r²SCAN", "starting_structure": "a calculated one from the Alexandria database"}, "values": {"sites": {"Cr": {"Vzz_1e21_V_per_m2": -2.83, "asymmetry": 0.8, "isotope": "53Cr", "quadrupole_coupling_size_MHz": 10.3, "highest_NQR_line_MHz": 5.66}, "Fe1": {"Vzz_1e21_V_per_m2": 4.28, "asymmetry": 0.12}, "Fe2": {"Vzz_1e21_V_per_m2": 0.75, "asymmetry": 0.15}, "Zn": {"Vzz_1e21_V_per_m2": -3.54, "asymmetry": 0.42, "Vzz_axis": "along c", "isotope": "67Zn", "quadrupole_coupling_size_MHz": 10.4, "highest_NQR_line_MHz": 3.03}}}, "ground_state": {"method": "r²SCAN", "program": "dft", "energy_above_hull_meV_per_atom": 201, "magnetic_order": "ferrimagnetic", "kind_of_order_is_decided_in_this_method": false}, "notes_on_the_results": {"notes": ["At Cr, Fe1 and Fe2, a coarser mesh of k-points may change the gradient by up to a quarter, or by 0.04 × 10²¹ V/m² where it is small.", "The remaining notes are on the crystal's structure and ground state.", "The magnetic order is undecided, since the lowest states are too close to rank with confidence."]}, "run_times": {"this_property": ["r²SCAN single point with electric field gradients, 2 runs (4 atoms, spin-polarised): 2.5 min (7,840 k-points) and 6.1 min (20,216 k-points) on 16 vCPUs (Intel Xeon)."]}}